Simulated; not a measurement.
{"material": "amorphous SiO₂/largely crystalline HfO₂ with an oxide layer of 50% Sn and 50% Ti, at 10.9×10¹⁴ cations/cm²", "family": "thinner and thicker dipole layers between amorphous silica and largely crystalline hafnia", "design": {"dopant": "Ti", "codopant": "Sn", "share": 50, "cations": 12}, "added_cations_1e14_per_cm2": {"Sn": 5.44, "Ti": 5.44}, "method": "Learned potentials made this structure. NEP89 quenched the two films, and PET-MAD relaxed them, and then, with every mass set to 25 u, melted the middle of the stack at 5000 K, held it at 3200 K for 4.5 ps, cooled it to 1400 K in 9 ps and then to 100 K, and relaxed it. r²SCAN at 500 eV (PAW, Γ point, dipole correction) then relaxed it for up to 12 steps, towards 0.12 eV/Å. Atoms tagged 0 stayed where the potentials put them, and those tagged 2 moved as one body. The undoped stacks' and crystalline oxides' values were calculated beforehand in the DFT code, with the same PAW files. A threshold shift is the vacuum step of a blank, which is the same stack with a layer of HfO₂, less this stack's. The blank's layer has as many cations as this one. What HSE06 adds to the blank is taken from a blank with eight. No cell was tested for whether bonds still join the silica to the hafnia.", "check_against_measurements": "At this dose the method failed its check. With La, Al and Y, mean shifts from the blank were 0.37 V off, where predicting no shift gives 0.29, though the three came out in the measured order. From the stack with no layer, which wasn't the check's zero, they were 0.20 V off. The measured values were interpolated or scaled from other doses, and the other elements and quantities are unchecked at this one. No measured shift was compared for Sn. Measured with Ti alone, in other stacks: about +0.25 V for 1 nm of its oxide (Maeng et al., Applied Physics Letters 96, 082905, 2010).", "limits": "There is no silicon channel, gate metal or fixed charge, and the layer was put at the interface by hand. The potentials have no explicit long-range electrostatics. PET-MAD's energies favour large dipoles more than r²SCAN's do, so it probably exaggerates differences between layers. The slab's free faces can set its gap. The melt's height is fixed by an assumed volume for each oxide, which the added thickness mostly repeats.", "note": "This is one small glass. Its step scatters from glass to glass by 0.6 to 1.2 V, depending on the layer, so only the mean of many is a prediction. A state's shares are as the DFT code divides it among the atoms, and another division would give other shares.", "zero_of_the_shifts": "The blank only adds HfO₂ to HfO₂, which should shift nothing, yet its vacuum step lies 0.41 ± 0.05 V from that of the stack with no layer, for an unknown cause. So the zero of these shifts is unsure by about that much, and those from the blank were mostly more negative than the measured ones. This layer's mean shift is negative from the blank and positive from the stack with no layer, so the calculation doesn't show which way it moves a threshold.", "threshold_shift_of_all_cells_V": {"mean": -0.137, "standard_error": 0.065, "cells": 120, "mean_from_the_stack_with_no_layer": 0.294}, "r2SCAN": {"vacuum_step_hafnia_less_silica_eV": -1.526, "slab_gap_eV": 2.912, "highest_filled_state_shares": {"O": 0.95, "Si": 0.0, "Hf": 0.04, "Sn": 0.0, "Ti": 0.01}, "lowest_empty_state_shares": {"O": 0.52, "Si": 0.06, "Hf": 0.01, "Sn": 0.37, "Ti": 0.04}, "threshold_shift_V": -0.796, "largest_force_left_eV_per_angstrom": 0.112, "dopants": {"Sn": {"effective_coordination_number": 4.89, "oxygen_bond_angstrom": 2.018, "share_of_its_oxygens_on_Si": 0.36, "share_of_its_oxygens_on_Hf": 0.44}, "Ti": {"effective_coordination_number": 4.51, "oxygen_bond_angstrom": 1.885, "share_of_its_oxygens_on_Si": 0.27, "share_of_its_oxygens_on_Hf": 0.58}}, "Si_O_Si_bridges": 41, "oxygens_on_one_Si": 14, "O_O_bonds": 0}, "structure_from_the_learned_potentials": {"cell_angstrom": [10.5, 10.5, 31.0], "elements": "O O O O O Si Si O Si Si Si Si O O O O O O Si O O O Si O Si Si O Si Si O O O O O O Si O O O O Si O O O O Si Si Si O O O Si Si Si O O O O O O O Si O O O Si O O Si Si O O Hf Hf O Hf Hf O Hf O O O O O Hf O O O O Hf O O Hf Hf Hf Hf Hf O Hf O O Hf Hf O O O O O O O O Hf O O Hf O Hf O O O O O Hf O O Hf O O O O O Hf O O O O Hf O Hf O O O Hf O O O Sn O Ti Ti O O O O O Sn O Sn Ti O O Sn O O O O O Sn Ti O Ti O O O Ti O O O O Sn", "tags": "111000101010110100111100010011000101110011101011010100111101110001110000212121122211121111122121111122212111222222222221211111122122211121121222111111111111111111111111111111111111", "positions_angstrom": [[7.256, 0.746, 9.979], [1.234, 7.776, 10.092], [8.593, 7.689, 12.422], [3.056, 2.138, 5.61], [9.836, 2.84, 7.902], [6.588, 8.017, 8.859], [8.944, 6.128, 12.325], [6.633, 6.939, 7.655], [2.746, 8.224, 9.65], [5.746, 5.693, 7.167], [4.384, 5.146, 13.002], [9.728, 3.36, 6.348], [9.07, 9.797, 10.946], [0.611, 0.422, 15.176], [7.892, 8.933, 8.705], [0.317, 1.078, 12.565], [4.562, 0.267, 6.777], [6.863, 2.815, 7.842], [6.277, 6.35, 11.531], [7.528, 5.42, 11.95], [4.451, 2.704, 14.83], [6.535, 7.256, 10.248], [1.737, 2.535, 6.443], [1.404, 1.349, 7.52], [3.181, 6.99, 7.023], [0.731, 6.231, 10.362], [0.522, 5.616, 8.852], [4.098, 9.515, 7.644], [8.531, 9.268, 12.39], [8.748, 2.46, 11.25], [2.936, 9.624, 8.795], [5.341, 8.984, 8.533], [10.031, 4.957, 6.473], [3.847, 8.618, 16.873], [1.696, 6.51, 6.621], [10.366, 2.196, 11.485], [3.593, 8.336, 11.019], [3.346, 3.944, 17.181], [3.284, 7.019, 8.657], [5.412, 4.876, 8.528], [0.387, 10.398, 13.674], [0.482, 1.772, 10.031], [4.96, 5.439, 11.501], [1.871, 3.975, 7.212], [3.307, 3.976, 12.657], [6.883, 3.196, 6.248], [1.739, 4.448, 12.778], [0.487, 3.395, 17.783], [3.531, 8.483, 6.521], [0.616, 3.507, 12.073], [0.426, 2.668, 5.488], [5.95, 8.724, 13.545], [5.512, 3.273, 8.643], [0.095, 1.511, 8.475], [9.768, 6.012, 10.953], [4.406, 9.329, 13.658], [1.681, 5.745, 11.647], [6.085, 8.323, 15.108], [6.562, 4.777, 6.118], [4.367, 6.162, 16.198], [6.992, 9.678, 12.76], [8.435, 10.235, 9.493], [9.449, 0.382, 8.377], [4.343, 6.039, 6.442], [8.344, 2.953, 5.64], [7.144, 2.063, 10.956], [5.983, 2.931, 10.164], [5.895, 7.354, 12.738], [0.892, 5.282, 7.313], [4.426, 1.811, 6.401], [4.299, 2.592, 7.824], [5.72, 2.302, 5.552], [7.356, 1.785, 25.082], [0.384, 0.201, 20.793], [2.104, 0.641, 25.502], [0.186, 7.48, 21.545], [3.856, 1.792, 25.082], [6.391, 6.988, 20.714], [0.4, 3.421, 21.26], [2.1, 5.895, 25.51], [0.353, 3.045, 23.503], [9.104, 8.334, 25.451], [6.396, 7.11, 17.478], [7.49, 2.496, 15.332], [7.404, 2.125, 21.397], [5.608, 0.641, 25.505], [3.461, 6.416, 13.611], [9.527, 2.655, 17.464], [1.914, 9.506, 21.849], [6.43, 5.972, 15.716], [9.382, 9.478, 21.773], [0.351, 5.57, 23.695], [3.851, 7.045, 25.08], [3.793, 8.836, 21.296], [9.104, 9.702, 23.973], [5.417, 0.128, 19.106], [7.456, 8.606, 21.14], [5.678, 4.791, 21.936], [7.925, 8.414, 17.316], [0.545, 8.361, 19.858], [9.101, 5.893, 25.512], [0.353, 1.788, 25.083], [5.605, 9.706, 23.977], [8.786, 6.949, 21.456], [5.603, 5.897, 25.509], [2.134, 4.39, 21.93], [7.895, 8.773, 19.21], [3.892, 0.367, 20.526], [7.356, 0.32, 23.684], [5.603, 3.083, 25.457], [9.104, 3.08, 25.465], [2.103, 9.708, 23.973], [2.1, 8.336, 25.446], [0.352, 8.296, 23.493], [7.354, 7.042, 25.082], [0.352, 0.323, 23.687], [9.103, 4.452, 23.99], [7.363, 3.042, 23.504], [5.6, 8.337, 25.452], [9.653, 7.318, 17.447], [3.854, 8.297, 23.493], [9.509, 1.712, 21.142], [5.042, 3.52, 18.59], [3.928, 3.233, 20.358], [1.66, 1.708, 21.422], [7.495, 5.373, 20.816], [0.463, 5.764, 20.44], [7.358, 8.292, 23.495], [3.852, 5.569, 23.696], [5.647, 9.329, 21.925], [3.857, 0.323, 23.689], [5.603, 4.457, 23.987], [2.105, 3.082, 25.457], [5.986, 0.61, 15.036], [5.508, 1.798, 22.027], [0.406, 0.323, 18.825], [0.352, 7.044, 25.079], [8.362, 5.045, 18.949], [3.874, 5.217, 21.193], [9.102, 0.636, 25.503], [3.055, 7.015, 21.099], [7.355, 5.569, 23.696], [2.1, 4.455, 23.986], [3.855, 3.045, 23.5], [9.599, 5.654, 13.704], [6.967, 0.482, 20.299], [10.46, 0.724, 16.988], [1.6, 4.504, 14.419], [7.944, 3.914, 17.626], [3.78, 1.895, 21.602], [6.118, 10.011, 17.263], [6.835, 2.098, 17.875], [3.275, 0.313, 15.726], [8.36, 4.927, 16.157], [6.172, 4.46, 17.183], [3.31, 2.135, 16.342], [8.218, 7.255, 15.448], [2.423, 5.568, 16.023], [9.736, 6.205, 15.524], [5.62, 4.914, 14.062], [0.955, 6.861, 15.487], [4.421, 7.121, 18.077], [1.451, 9.262, 13.214], [6.75, 3.424, 20.032], [4.633, 8.715, 19.391], [8.668, 10.363, 16.703], [9.397, 9.778, 13.634], [2.98, 8.162, 12.852], [4.684, 9.674, 15.799], [2.406, 6.576, 17.936], [7.192, 1.044, 16.441], [0.528, 4.906, 17.171], [4.583, 5.452, 19.266], [4.336, 1.625, 18.1], [6.059, 2.294, 14.19], [6.49, 1.983, 12.439], [8.966, 4.191, 21.82], [1.36, 2.268, 16.932], [0.782, 3.364, 19.329], [0.565, 6.678, 18.656]]}, "structure_after_r2SCAN": {"cell_angstrom": [10.5, 10.5, 31.0], "elements": "O O O O O Si Si O Si Si Si Si O O O O O O Si O O O Si O Si Si O Si Si O O O O O O Si O O O O Si O O O O Si Si Si O O O Si Si Si O O O O O O O Si O O O Si O O Si Si O O Hf Hf O Hf Hf O Hf O O O O O Hf O O O O Hf O O Hf Hf Hf Hf Hf O Hf O O Hf Hf O O O O O O O O Hf O O Hf O Hf O O O O O Hf O O Hf O O O O O Hf O O O O Hf O Hf O O O Hf O O O Sn O Ti Ti O O O O O Sn O Sn Ti O O Sn O O O O O Sn Ti O Ti O O O Ti O O O O Sn", "tags": "111000101010110100111100010011000101110011101011010100111101110001110000212121122211121111122121111122212111222222222221211111122122211121121222111111111111111111111111111111111111", "positions_angstrom": [[7.144, 0.75, 9.856], [1.108, 7.884, 9.925], [8.432, 7.732, 12.359], [3.056, 2.138, 5.61], [9.836, 2.84, 7.902], [6.588, 8.017, 8.859], [8.762, 6.182, 12.125], [6.633, 6.939, 7.655], [2.681, 8.226, 9.608], [5.746, 5.693, 7.167], [4.107, 5.08, 12.712], [9.728, 3.36, 6.348], [8.962, 9.856, 10.899], [0.357, 0.099, 15.1], [7.892, 8.933, 8.705], [0.163, 1.203, 12.618], [4.562, 0.267, 6.777], [6.863, 2.815, 7.842], [6.111, 6.365, 11.492], [7.37, 5.411, 11.79], [3.944, 2.769, 14.405], [6.427, 7.383, 10.308], [1.737, 2.535, 6.443], [1.404, 1.349, 7.52], [3.181, 6.99, 7.023], [0.537, 6.389, 10.259], [0.522, 5.616, 8.852], [4.098, 9.515, 7.644], [8.256, 9.298, 12.25], [8.618, 2.416, 11.158], [2.936, 9.624, 8.795], [5.341, 8.984, 8.533], [10.031, 4.957, 6.473], [3.439, 8.649, 16.457], [1.696, 6.51, 6.621], [10.222, 2.204, 11.421], [3.414, 8.245, 11.034], [2.906, 4.022, 16.812], [3.284, 7.019, 8.657], [5.412, 4.876, 8.528], [0.08, 10.367, 13.541], [0.442, 1.718, 10.04], [4.764, 5.531, 11.296], [1.871, 3.975, 7.212], [2.99, 4.015, 12.229], [6.883, 3.196, 6.248], [1.468, 4.509, 12.58], [0.048, 3.49, 17.363], [3.531, 8.483, 6.521], [0.35, 3.633, 11.828], [0.426, 2.668, 5.488], [5.698, 8.722, 13.382], [5.512, 3.273, 8.643], [0.095, 1.511, 8.475], [9.521, 6.222, 10.707], [4.096, 9.149, 13.497], [1.369, 5.965, 11.651], [5.992, 8.699, 14.961], [6.562, 4.777, 6.118], [4.07, 6.231, 15.835], [6.654, 9.599, 12.416], [8.376, 10.273, 9.434], [9.449, 0.382, 8.377], [4.343, 6.039, 6.442], [8.344, 2.953, 5.64], [7.033, 2.019, 10.892], [5.897, 2.947, 10.166], [5.815, 7.182, 12.895], [0.892, 5.282, 7.313], [4.426, 1.811, 6.401], [4.299, 2.592, 7.824], [5.72, 2.302, 5.552], [6.824, 1.856, 24.632], [-0.107, 0.295, 20.437], [1.571, 0.713, 25.052], [-0.371, 7.556, 21.114], [3.323, 1.863, 24.632], [5.924, 7.09, 20.148], [-0.126, 3.534, 20.808], [1.568, 5.966, 25.06], [-0.18, 3.116, 23.053], [8.571, 8.406, 25.001], [6.063, 7.13, 17.081], [7.062, 2.658, 15.131], [6.899, 2.174, 21.005], [5.075, 0.713, 25.055], [3.241, 6.314, 13.426], [9.095, 2.704, 17.115], [1.389, 9.578, 21.428], [6.122, 5.973, 15.349], [8.874, 9.549, 21.333], [-0.182, 5.642, 23.245], [3.318, 7.116, 24.629], [3.27, 8.924, 20.857], [8.571, 9.774, 23.523], [4.908, 0.257, 18.749], [6.951, 8.71, 20.628], [5.141, 4.938, 21.497], [7.511, 8.499, 16.824], [0.074, 8.432, 19.439], [8.568, 5.964, 25.062], [-0.18, 1.859, 24.632], [5.072, 9.778, 23.527], [8.249, 7.029, 21.036], [5.07, 5.969, 25.059], [1.61, 4.475, 21.484], [7.517, 8.833, 18.728], [3.328, 0.444, 20.098], [6.823, 0.391, 23.234], [5.07, 3.155, 25.007], [8.571, 3.151, 25.015], [1.57, 9.78, 23.523], [1.567, 8.408, 24.995], [-0.18, 8.368, 23.042], [6.821, 7.114, 24.632], [-0.18, 0.395, 23.237], [8.57, 4.524, 23.54], [6.83, 3.114, 23.053], [5.067, 8.409, 25.001], [9.308, 7.421, 16.982], [3.321, 8.368, 23.043], [9.014, 1.809, 20.705], [4.6, 3.588, 18.192], [3.42, 3.308, 19.918], [1.159, 1.808, 21.036], [6.971, 5.457, 20.381], [-0.062, 5.836, 20.004], [6.825, 8.363, 23.045], [3.32, 5.641, 23.246], [5.12, 9.386, 21.477], [3.324, 0.394, 23.239], [5.07, 4.529, 23.537], [1.572, 3.154, 25.007], [5.54, 0.801, 14.763], [4.976, 1.85, 21.579], [0.027, 0.426, 18.493], [-0.181, 7.116, 24.629], [7.89, 5.05, 18.555], [3.347, 5.29, 20.737], [8.569, 0.708, 25.053], [2.582, 7.098, 20.594], [6.822, 5.64, 23.246], [1.568, 4.527, 23.536], [3.322, 3.116, 23.05], [9.458, 5.611, 13.437], [6.502, 0.491, 19.926], [10.018, 0.792, 16.694], [1.406, 4.428, 14.201], [7.509, 3.936, 17.213], [3.23, 1.984, 21.167], [5.653, 10.133, 16.971], [6.355, 2.184, 17.591], [2.884, 0.404, 15.338], [7.995, 4.976, 15.786], [5.757, 4.49, 16.765], [2.837, 2.233, 15.926], [7.882, 7.227, 15.028], [2.138, 5.638, 15.694], [9.44, 6.25, 15.232], [5.35, 4.691, 13.727], [0.708, 6.91, 15.059], [4.086, 7.211, 17.702], [1.034, 9.2, 12.919], [6.217, 3.484, 19.7], [4.181, 8.829, 18.973], [8.23, 10.484, 16.337], [9.01, 9.957, 13.495], [2.549, 8.026, 12.762], [4.283, 9.8, 15.479], [2.034, 6.637, 17.574], [6.734, 1.136, 16.141], [0.073, 5.005, 16.769], [4.17, 5.515, 18.845], [3.852, 1.721, 17.683], [5.663, 2.512, 13.932], [6.354, 1.91, 12.35], [8.454, 4.282, 21.39], [0.877, 2.366, 16.459], [0.388, 3.443, 18.898], [0.183, 6.785, 18.25]]}, "run_times": ["melt and quench of 2 cells with the learned potential PET-MAD, 64 runs (180 atoms): 2,502 to 6,397 s each on 4 vCPUs (AMD EPYC, Intel Xeon).", "r²SCAN relaxation, 127 runs (180 atoms): 124 to 801 s each on 16 vCPUs (AMD EPYC, Intel Xeon).", "HSE06 single point, 4 runs (180 atoms): 538 to 1,555 s each on 16 vCPUs (AMD EPYC, Intel Xeon)."]}